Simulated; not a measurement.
{"formula": "Sr2ZnSi2O7", "space_group": "P-42_1m", "property": "Seebeck coefficient against doping and temperature", "of": {"carriers": "electrons"}, "method": {"name": "Boltzmann equation at a constant relaxation time, on HSE06's bands with spin–orbit coupling, as our own script fitted them to its levels and r²SCAN's", "program": "The DFT code and BoltzTraP2 26.3.1", "known_error": "In our only tests with gaps over 1 eV in r²SCAN, on three oxides and TiCoSb, whose gaps reach 2.2 eV, it fell short of all 14 measured coefficients, typically by a third. Our checks add no k-points between the lines that a note describes, so a value can occasionally be off by several times what they show, above all where many bands cross near an edge, as in a supercell."}, "notes": ["Each mass is that of one parabolic band with as many electrons and the same conductivity or Seebeck coefficient.", "The values without an axis are for grains of all orientations side by side.", "While one sign of carrier conducts, the coefficient depends on how the relaxation time changes with energy, and not on its length. The second set of values has scattering in proportion to the density of states, which in doped crystals missed measurements by more, nearly always falling short, and sometimes had the wrong sign.", "The highest power factor is sought among the dopings of 10¹⁷ to 10²¹ per cm³ that give the coefficient the carriers' own sign, and leave the Fermi level within 0.5 eV of the gap.", "Doping only moves the Fermi level in the static crystal's bands, which is crude at 10²¹ per cm³. Phonon drag and polarons are left out, and whether the crystal can be so doped or so heated isn't calculated.", "The remaining notes are on the crystal's structure and ground state.", "The gap in r²SCAN is typically 20 to 30% too narrow, by our tests."], "caution": "Some of these results are doubtful; see the notes after them.", "structure": {"cell": {"a": 8.002, "c": 5.169}, "sites": [["Sr", "4e", 0.1655, 0.6655, 0.4931], ["Zn", "2a", 0, 0, 0], ["Si", "4e", 0.3613, 0.8613, 0.0529], ["O", "2c", 0, 0.5, 0.8393], ["O", "4e", 0.3603, 0.8603, 0.7432], ["O", "8f", 0.0799, 0.1903, 0.8012]], "relaxed_in": "r²SCAN", "starting_structure": "a calculated one from the Materials Project"}, "values": {"net_doping_per_cm3": [1e+18, 1e+19, 1e+20, 1e+21], "seebeck_coefficient_microvolt_per_K": {"300 K": [-389, -200, -61, null], "600 K": [-479, -284, -114, null], "900 K": [-532, -336, -154, null]}, "seebeck_coefficient_with_scattering_by_density_of_states_microvolt_per_K": {"300 K": [-345, -160, -39, null], "600 K": [-432, -239, -79, null], "900 K": [-484, -288, -112, null]}, "seebeck_coefficient_by_axis_microvolt_per_K": {"a": {"300 K": [-389, -200, -61, null], "600 K": [-479, -284, -114, null], "900 K": [-533, -336, -155, null]}, "c": {"300 K": [-389, -199, -61, null], "600 K": [-479, -284, -113, null], "900 K": [-532, -335, -153, null]}}, "conductivity_over_relaxation_time_1e18_per_ohm_m_s": {"300 K": [0.063, 0.62, 6.0, null], "600 K": [0.061, 0.61, 5.9, null], "900 K": [0.059, 0.59, 5.8, null]}, "conductivity_over_relaxation_time_by_axis_1e18_per_ohm_m_s": {"a": {"300 K": [0.065, 0.65, 6.2, null], "600 K": [0.064, 0.63, 6.1, null], "900 K": [0.062, 0.62, 6.0, null]}, "c": {"300 K": [0.058, 0.57, 5.5, null], "600 K": [0.056, 0.56, 5.4, null], "900 K": [0.055, 0.54, 5.3, null]}}, "fermi_level_above_the_conduction_band_bottom_eV": {"300 K": [-0.05, 0.02, 0.17, null], "600 K": [-0.16, -0.03, 0.16, null], "900 K": [-0.29, -0.1, 0.13, null]}, "conductivity_mass_in_electron_masses": {"300 K": [0.45, 0.45, 0.47, null], "600 K": [0.46, 0.46, 0.48, null], "900 K": [0.47, 0.47, 0.49, null]}, "seebeck_mass_in_electron_masses": {"300 K": [0.44, 0.44, 0.45, null], "600 K": [0.45, 0.45, 0.45, null], "900 K": [0.45, 0.45, 0.46, null]}, "highest_power_factor_over_relaxation_time_1e10_W_per_m_K2_s": {"300 K": 2.8, "600 K": 7.7, "900 K": 14}, "doping_at_that_power_factor_per_cm3": {"300 K": 3e+19, "600 K": 7e+19, "900 K": 1e+20}, "seebeck_coefficient_at_that_power_factor_microvolt_per_K": {"300 K": -129, "600 K": -135, "900 K": -134}, "gap_of_these_bands_eV": 5.81}, "ground_state": {"method": "r²SCAN", "program": "dft", "energy_above_hull_meV_per_atom": 0, "magnetic_order": "none"}, "notes_on_the_results": {"notes": ["The bands are r²SCAN's, corrected by a fit to HSE06's own levels at 36 k-points. Near the edges the fit misses a point that is left out of it by about 3 meV, on average.", "The bands have a gap of 5.81 eV.", "Within 0.3 eV of their bottom, the conduction bands have minima at Γ (one valley).", "The sums count the calculated bands' states within 1.2 eV of the band edges, with BoltzTraP2's limit on the Fermi function's argument (fd._FD_XMAX) set to 60. For the second set, our script finds the mean squared velocity at each energy in bins of 0.005 meV, on up to eight randomly shifted k-meshes.", "BoltzTraP2 interpolated the bands from 320 k-points that symmetry leaves distinct, and misses further points near the edges by about 1 meV. The crystal's lattice planes lie up to 8.0 Å apart, so each k-point near a band edge was put on a line of 20 across the zone, at right angles to those planes. As a check, the sums were repeated with lines of half as many, with other random shifts. That changes the given tables of Seebeck coefficients and conductivities by 2% or less, with a coefficient's size taken as at least 86 μV/K and at most 500.", "A null Seebeck coefficient at one doping is where the Fermi level would lie over 0.5 eV beyond the gap, which wasn't calculated."]}, "run_times": {"this_property": ["r²SCAN+SOC single point with band energies, 8 runs (24 atoms, 24 k-points): from 25 s (bands at 6 k-points) to 3.7 min (bands at 87 k-points) on 16 vCPUs, summing to 14 min.", "Gaussian-process model of a hybrid's correction to the bands, 3 runs: 1 to 2 s each on 4 vCPUs (AMD EPYC), summing to 5 s.", "HSE06+SOC single point with band energies, 3 runs (24 atoms, 12 k-points, light settings): from 2.4 min (bands at 9 k-points) to 3.9 min (bands at 12 k-points) on 32 vCPUs (AMD EPYC), summing to 8.8 min.", "BoltzTraP2, band interpolation and Boltzmann transport, 2 runs (24 atoms, 32 bands): 31 s (166 irreducible k-points) and 36 s (320 irreducible k-points) on 4 vCPUs (Intel Xeon).", "BoltzTraP2, band interpolation and search for valleys (24 atoms, 32 bands, 65 irreducible k-points): 2 s on 4 vCPUs (Intel Xeon).", "Together these used 8.6 vCPU-hours."]}}